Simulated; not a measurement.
{"material": "amorphous SiO₂/largely crystalline HfO₂ with an oxide layer of Po, at 10.9×10¹⁴ cations/cm²", "family": "thinner and thicker dipole layers between amorphous silica and largely crystalline hafnia", "design": {"dopant": "Po", "codopant": null, "share": 50, "cations": 12}, "added_cations_1e14_per_cm2": {"Po": 10.88}, "method": "Learned potentials made this structure. NEP89 quenched the two films, and PET-MAD relaxed them, and then, with every mass set to 25 u, melted the middle of the stack at 5000 K, held it at 3200 K for 4.5 ps, cooled it to 1400 K in 9 ps and then to 100 K, and relaxed it. r²SCAN at 500 eV (PAW, Γ point, dipole correction) then relaxed it for up to 12 steps, towards 0.12 eV/Å. Atoms tagged 0 stayed where the potentials put them, and those tagged 2 moved as one body. The undoped stacks' and crystalline oxides' values were calculated beforehand in the DFT code, with the same PAW files. A threshold shift is the vacuum step of a blank, which is the same stack with a layer of HfO₂, less this stack's. The blank's layer has as many cations as this one. What HSE06 adds to the blank is taken from a blank with eight. No cell was tested for whether bonds still join the silica to the hafnia.", "check_against_measurements": "At this dose the method failed its check. With La, Al and Y, mean shifts from the blank were 0.37 V off, where predicting no shift gives 0.29, though the three came out in the measured order. From the stack with no layer, which wasn't the check's zero, they were 0.20 V off. The measured values were interpolated or scaled from other doses, and the other elements and quantities are unchecked at this one. No measured shift was compared for Po.", "limits": "There is no silicon channel, gate metal or fixed charge, and the layer was put at the interface by hand. The potentials have no explicit long-range electrostatics. PET-MAD's energies favour large dipoles more than r²SCAN's do, so it probably exaggerates differences between layers. The slab's free faces can set its gap. The melt's height is fixed by an assumed volume for each oxide, which the added thickness mostly repeats.", "note": "This is one small glass. Its step scatters from glass to glass by 0.6 to 1.2 V, depending on the layer, so only the mean of many is a prediction. A state's shares are as the DFT code divides it among the atoms, and another division would give other shares.", "zero_of_the_shifts": "The blank only adds HfO₂ to HfO₂, which should shift nothing, yet its vacuum step lies 0.41 ± 0.05 V from that of the stack with no layer, for an unknown cause. So the zero of these shifts is unsure by about that much, and those from the blank were mostly more negative than the measured ones.", "threshold_shift_of_all_cells_V": {"mean": -0.994, "standard_error": 0.062, "cells": 125, "mean_from_the_stack_with_no_layer": -0.578}, "r2SCAN": {"vacuum_step_hafnia_less_silica_eV": -0.185, "slab_gap_eV": 1.081, "highest_filled_state_shares": {"O": 0.41, "Si": 0.0, "Hf": 0.01, "Po": 0.58}, "lowest_empty_state_shares": {"O": 0.5, "Si": 0.01, "Hf": 0.02, "Po": 0.47}, "threshold_shift_V": -1.654, "largest_force_left_eV_per_angstrom": 0.505, "dopants": {"Po": {"effective_coordination_number": 3.94, "oxygen_bond_angstrom": 2.122, "share_of_its_oxygens_on_Si": 0.25, "share_of_its_oxygens_on_Hf": 0.48}}, "Si_O_Si_bridges": 41, "oxygens_on_one_Si": 13, "O_O_bonds": 1}, "structure_from_the_learned_potentials": {"cell_angstrom": [10.5, 10.5, 31.0], "elements": "O O O O O Si Si O O O O O O O Si O O Si O O O Si Si Si Si O O Si O O O Si O Si O O O O O O O Si O O O Si O Si O O Si Si O O Si O Si O O Si Si O O O Si O Si O O Si O Si O O O O Hf Hf O Hf Hf O O O O O O O O Hf O O Hf Hf O Hf O Hf Hf O O O Hf O Hf Hf O Hf O Hf O O O O Hf O Hf Hf O Hf O Hf O Hf O O O O O O O O O O O O O O O Hf Hf Hf O O O Po O O O O O O O Po Po O O Po O O O O O Po O Po O O O Po Po O O Po Po O Po O O Po", "tags": "000100001100000111100001011101001111100100100110101111101101001110011110211212212211111222212122211111211222112122121222111211122212112221212112111111111111111111111111111111111111", "positions_angstrom": [[8.595, 2.858, 5.168], [7.49, 2.323, 7.478], [4.572, 2.184, 7.763], [5.304, 6.058, 11.002], [8.938, 7.068, 8.42], [7.246, 3.088, 6.069], [4.482, 1.883, 6.174], [7.182, 4.684, 6.352], [7.638, 5.354, 10.577], [5.035, 0.296, 9.439], [0.291, 10.341, 7.833], [3.583, 8.041, 5.716], [9.866, 8.601, 6.127], [5.073, 6.066, 6.28], [10.054, 2.414, 5.77], [1.348, 2.682, 11.424], [0.901, 5.44, 12.292], [4.897, 1.956, 9.309], [3.499, 2.278, 10.025], [5.875, 2.416, 5.49], [7.478, 7.368, 6.318], [3.532, 6.531, 6.32], [8.811, 2.454, 8.4], [5.857, 7.043, 9.827], [6.568, 6.095, 6.855], [8.707, 3.687, 9.356], [1.462, 9.834, 12.371], [2.956, 2.496, 11.533], [2.935, 6.519, 7.841], [3.307, 5.07, 9.995], [10.207, 0.818, 5.432], [3.209, 9.513, 6.304], [3.848, 3.745, 12.095], [1.234, 9.215, 10.878], [7.812, 8.586, 19.345], [7.892, 2.797, 21.994], [8.93, 1.114, 9.332], [2.65, 5.409, 5.507], [6.499, 6.269, 8.476], [6.13, 2.907, 9.904], [4.184, 0.282, 5.928], [2.167, 3.931, 6.048], [0.907, 5.581, 9.507], [8.343, 9.506, 7.945], [10.048, 2.59, 7.38], [8.396, 6.698, 9.947], [9.752, 3.143, 17.844], [9.527, 10.202, 8.842], [9.624, 6.845, 10.968], [0.786, 3.398, 5.344], [3.963, 5.242, 11.471], [3.112, 10.12, 12.363], [10.321, 9.562, 10.153], [4.761, 8.168, 9.514], [0.64, 6.299, 10.937], [2.064, 4.099, 7.682], [3.983, 9.552, 9.274], [2.87, 0.284, 16.978], [1.741, 9.798, 5.708], [7.503, 3.736, 10.456], [8.673, 8.107, 7.151], [3.147, 9.31, 7.906], [1.547, 7.646, 10.903], [0.633, 2.844, 18.134], [1.958, 9.445, 16.906], [3.262, 2.797, 5.643], [2.335, 5.307, 8.753], [7.224, 7.787, 10.334], [4.175, 9.137, 12.857], [6.77, 3.35, 14.316], [0.522, 4.535, 14.837], [0.245, 10.005, 6.243], [3.989, 2.817, 25.765], [5.149, 2.89, 22.101], [5.293, 9.989, 18.328], [1.548, 2.816, 25.826], [9.445, 8.686, 18.147], [2.697, 4.566, 25.4], [9.197, 8.066, 23.811], [4.093, 1.175, 18.373], [0.109, 6.315, 24.301], [9.238, 9.821, 25.761], [2.506, 6.23, 21.687], [4.913, 6.29, 22.257], [1.352, 2.019, 14.044], [5.133, 9.845, 22.089], [5.12, 6.857, 17.996], [9.237, 2.82, 25.764], [6.796, 2.818, 25.818], [2.696, 1.066, 25.399], [6.477, 1.068, 24.0], [7.198, 4.988, 17.31], [7.943, 4.568, 25.392], [3.863, 4.599, 21.647], [1.548, 9.814, 25.824], [0.11, 2.818, 24.295], [9.2, 1.074, 23.808], [9.011, 1.066, 21.67], [3.724, 1.077, 21.735], [7.625, 1.151, 20.06], [2.607, 2.8, 21.793], [3.498, 2.811, 17.223], [2.696, 8.065, 25.401], [6.304, 4.652, 13.414], [1.133, 2.825, 20.379], [5.358, 6.318, 24.291], [6.473, 4.568, 24.002], [7.944, 8.067, 25.393], [10.331, 8.206, 20.108], [1.235, 9.788, 20.405], [3.949, 1.068, 23.814], [10.232, 6.357, 22.201], [6.797, 6.318, 25.817], [3.99, 9.82, 25.771], [9.09, 8.082, 21.721], [3.948, 8.072, 23.814], [3.912, 8.045, 21.692], [7.946, 1.068, 25.391], [1.225, 1.067, 24.01], [0.112, 9.816, 24.294], [3.461, 6.185, 12.682], [9.069, 4.597, 21.674], [2.605, 9.909, 21.889], [5.359, 2.818, 24.292], [3.422, 1.189, 12.375], [0.065, 4.597, 20.269], [10.392, 2.868, 22.103], [1.223, 4.568, 24.014], [1.55, 6.315, 25.832], [3.992, 6.318, 25.768], [10.414, 9.764, 22.146], [6.797, 9.819, 25.819], [2.615, 8.183, 20.111], [5.523, 7.982, 20.435], [9.194, 4.574, 23.809], [3.946, 4.572, 23.811], [9.238, 6.317, 25.773], [0.087, 1.056, 20.366], [1.225, 8.062, 24.012], [6.411, 9.872, 20.317], [5.358, 9.819, 24.296], [6.508, 2.86, 20.482], [8.301, 3.499, 14.803], [6.474, 8.069, 24.002], [7.99, 2.962, 11.763], [6.714, 6.313, 19.675], [3.032, 8.185, 16.766], [6.45, 1.896, 13.634], [7.824, 6.456, 21.481], [7.611, 9.77, 13.65], [5.306, 4.747, 20.148], [5.307, 6.676, 15.26], [2.589, 1.062, 19.774], [6.505, 6.683, 13.683], [7.468, 0.791, 12.285], [2.618, 4.424, 19.852], [8.257, 6.575, 14.731], [1.761, 2.952, 15.924], [7.869, 9.769, 21.774], [3.05, 4.491, 15.184], [0.976, 9.278, 15.646], [9.592, 1.095, 15.518], [2.77, 9.829, 10.404], [10.391, 2.914, 12.946], [9.483, 0.993, 12.757], [5.147, 4.275, 17.149], [5.725, 2.669, 18.366], [1.039, 9.302, 18.248], [8.545, 9.096, 16.314], [8.465, 1.548, 17.173], [1.48, 6.221, 19.923], [5.107, 1.116, 20.247], [9.397, 0.228, 18.237], [1.979, 5.94, 14.139], [5.069, 8.387, 16.788], [5.758, 3.167, 15.582], [9.574, 9.69, 14.686], [9.617, 6.767, 17.581], [7.84, 4.335, 20.034], [8.934, 5.279, 16.282]]}, "structure_after_r2SCAN": {"cell_angstrom": [10.5, 10.5, 31.0], "elements": "O O O O O Si Si O O O O O O O Si O O Si O O O Si Si Si Si O O Si O O O Si O Si O O O O O O O Si O O O Si O Si O O Si Si O O Si O Si O O Si Si O O O Si O Si O O Si O Si O O O O Hf Hf O Hf Hf O O O O O O O O Hf O O Hf Hf O Hf O Hf Hf O O O Hf O Hf Hf O Hf O Hf O O O O Hf O Hf Hf O Hf O Hf O Hf O O O O O O O O O O O O O O O Hf Hf Hf O O O Po O O O O O O O Po Po O O Po O O O O O Po O Po O O O Po Po O O Po Po O Po O O Po", "tags": "000100001100000111100001011101001111100100100110101111101101001110011110211212212211111222212122211111211222112122121222111211122212112221212112111111111111111111111111111111111111", "positions_angstrom": [[8.595, 2.858, 5.168], [7.49, 2.323, 7.478], [4.572, 2.184, 7.763], [5.327, 6.041, 10.913], [8.938, 7.068, 8.42], [7.246, 3.088, 6.069], [4.482, 1.883, 6.174], [7.182, 4.684, 6.352], [7.695, 5.388, 10.569], [5.051, 0.336, 9.429], [0.291, 10.341, 7.833], [3.583, 8.041, 5.716], [9.866, 8.601, 6.127], [5.073, 6.066, 6.28], [10.054, 2.414, 5.77], [1.375, 2.767, 11.684], [1.132, 5.651, 12.128], [4.873, 1.998, 9.327], [3.498, 2.295, 10.1], [5.875, 2.416, 5.49], [7.478, 7.368, 6.318], [3.532, 6.531, 6.32], [8.811, 2.454, 8.4], [5.872, 7.074, 9.807], [6.568, 6.095, 6.855], [8.691, 3.683, 9.353], [1.484, 9.825, 12.354], [2.954, 2.577, 11.622], [2.935, 6.519, 7.841], [3.274, 5.075, 10.014], [10.207, 0.818, 5.432], [3.209, 9.513, 6.304], [3.906, 3.813, 12.122], [1.271, 9.306, 10.824], [7.923, 8.67, 19.565], [7.976, 3.034, 22.083], [8.914, 1.111, 9.309], [2.65, 5.409, 5.507], [6.499, 6.269, 8.476], [6.097, 2.982, 9.852], [4.184, 0.282, 5.928], [2.167, 3.931, 6.048], [0.882, 5.631, 9.402], [8.343, 9.506, 7.945], [10.048, 2.59, 7.38], [8.425, 6.731, 9.962], [9.89, 3.206, 18.19], [9.527, 10.202, 8.842], [9.677, 6.938, 10.934], [0.786, 3.398, 5.344], [3.981, 5.301, 11.478], [3.112, 10.197, 12.387], [10.323, 9.644, 10.171], [4.779, 8.217, 9.517], [0.708, 6.414, 10.819], [2.064, 4.099, 7.682], [3.993, 9.598, 9.273], [3.024, 0.465, 17.148], [1.741, 9.798, 5.708], [7.483, 3.769, 10.454], [8.673, 8.107, 7.151], [3.147, 9.31, 7.906], [1.607, 7.765, 10.626], [0.748, 2.782, 18.393], [2.08, 9.638, 17.016], [3.262, 2.797, 5.643], [2.335, 5.307, 8.753], [7.239, 7.816, 10.32], [4.194, 9.215, 12.839], [6.88, 3.57, 14.421], [0.804, 4.731, 14.429], [0.245, 10.005, 6.243], [4.141, 3.102, 25.867], [5.261, 3.17, 22.222], [5.569, 10.341, 18.375], [1.699, 3.101, 25.927], [9.578, 8.774, 18.287], [2.848, 4.85, 25.502], [9.348, 8.35, 23.913], [4.18, 1.446, 18.461], [0.26, 6.6, 24.403], [9.389, 10.105, 25.863], [2.684, 6.544, 22.025], [5.15, 6.557, 22.293], [0.745, 2.061, 14.504], [5.262, 10.13, 22.191], [5.538, 7.19, 17.987], [9.388, 3.105, 25.866], [6.947, 3.102, 25.92], [2.847, 1.35, 25.501], [6.628, 1.353, 24.102], [7.51, 5.095, 17.426], [8.094, 4.852, 25.494], [3.943, 4.864, 21.762], [1.699, 10.099, 25.926], [0.262, 3.102, 24.397], [9.351, 1.358, 23.909], [9.149, 1.343, 21.802], [3.825, 1.34, 21.859], [7.769, 1.445, 20.068], [2.716, 3.03, 21.924], [3.636, 3.205, 17.578], [2.848, 8.349, 25.503], [6.337, 4.88, 13.578], [1.226, 3.103, 20.475], [5.51, 6.603, 24.393], [6.624, 4.853, 24.103], [8.095, 8.351, 25.495], [10.403, 8.536, 20.265], [1.365, 10.074, 20.502], [4.1, 1.353, 23.915], [10.482, 6.643, 22.189], [6.948, 6.603, 25.918], [4.141, 10.105, 25.872], [9.129, 8.432, 21.819], [4.099, 8.356, 23.916], [3.989, 8.308, 21.828], [8.097, 1.353, 25.492], [1.376, 1.351, 24.111], [0.263, 10.1, 24.396], [3.657, 6.303, 12.7], [9.111, 4.806, 21.767], [2.7, 10.186, 22.035], [5.51, 3.102, 24.394], [3.396, 1.266, 12.489], [0.027, 4.766, 20.352], [10.49, 3.122, 22.238], [1.374, 4.853, 24.116], [1.701, 6.6, 25.934], [4.144, 6.603, 25.87], [10.51, 10.04, 22.277], [6.949, 10.103, 25.921], [2.651, 8.404, 20.312], [5.516, 8.32, 20.469], [9.346, 4.858, 23.91], [4.097, 4.856, 23.913], [9.389, 6.602, 25.874], [0.17, 1.306, 20.506], [1.376, 8.346, 24.114], [6.467, 10.146, 20.386], [5.51, 10.103, 24.397], [6.553, 3.143, 20.586], [8.466, 3.757, 14.709], [6.626, 8.353, 24.104], [7.861, 3.005, 11.777], [6.719, 6.631, 19.9], [3.201, 8.419, 16.784], [6.47, 2.085, 13.823], [7.978, 6.731, 21.656], [7.506, 9.797, 13.851], [5.293, 4.92, 20.176], [5.483, 7.146, 15.247], [2.702, 1.276, 19.897], [6.722, 6.898, 13.744], [7.329, 0.868, 12.513], [2.577, 4.778, 20.151], [8.431, 6.727, 14.775], [1.856, 3.436, 16.016], [7.951, 10.092, 21.845], [3.118, 5.212, 15.479], [0.979, 9.544, 15.836], [8.95, 1.226, 15.796], [2.789, 9.965, 10.379], [10.267, 3.09, 13.139], [9.303, 1.1, 12.893], [5.336, 4.476, 17.342], [5.977, 2.882, 18.472], [1.203, 9.439, 18.385], [8.535, 9.025, 16.528], [8.42, 1.746, 17.754], [1.376, 6.525, 20.434], [5.206, 1.39, 20.357], [9.523, 0.281, 18.355], [2.114, 6.26, 14.072], [5.238, 8.694, 16.78], [5.95, 3.421, 15.767], [9.447, 9.983, 14.975], [9.845, 6.838, 17.789], [7.848, 4.639, 20.175], [9.212, 5.399, 16.413]]}, "run_times": ["melt and quench of 2 cells with the learned potential PET-MAD, 64 runs (180 atoms): 2,282 to 5,614 s each on 4 vCPUs (AMD EPYC, Intel Xeon).", "r²SCAN relaxation, 125 runs (180 atoms): 620 to 2,383 s each on 16 vCPUs (AMD EPYC, Intel Xeon).", "HSE06 single point, 4 runs (180 atoms): 995 to 1,113 s each on 16 vCPUs (AMD EPYC)."]}